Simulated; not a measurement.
{"formula": "C15H14Cl2FNO3", "space_group": "P-1", "property": "relaxed structure and formation energy", "method": {"name": "r²SCAN+rVV10", "program": "dft", "known_error": "On molecular and organic crystals with hydrogen in our tests, none with a Hubbard U, it put 14 formation energies 0.1 eV per atom below their measured enthalpies, and made volumes 5% too small, on average. Its competing phases and elements may have used any of our builds. Put on one zero, their energies agreed within 0.13 meV per atom in nine of ten, but about one magnetic run in fifty ended in another state."}, "notes": ["The hull is built from a list of measured and predicted phases of these elements, in the same method. Most of those were relaxed by a learned potential and then loosely by DFT, which in a few left the potential's cell as it was.", "The formation energy leaves out zero-point energy, which matters with so much hydrogen, and in our tests those of compounds rich in N–H bonds lay 0.06 to 0.19 eV per atom below their measured enthalpies.", "The cohesive energy is relative to free atoms, and not to free molecules.", "An organic compound can lie far above the hull and still keep, since its bonds change only over high barriers.", "The groups are judged by their atoms' distances, and leave out bonds to metals.", "A label such as C1 counts that element's sites, in the structure's order.", "The formation energy is relative to graphite, H₂ molecules, O₂ molecules, N₂ molecules, Cl₂ molecules and F₂ molecules.", "Our list of phases has no other structure of this formula, so none was compared.", "In a crystal of molecules, the gap in r²SCAN+rVV10 was typically 35 to 45% narrower than by G₀W₀ in our tests."], "structure": {"cell": {"a": 8.572, "b": 9.806, "c": 9.722, "alpha": 112.24, "beta": 97.8, "gamma": 95.61}, "sites": [["C", "2i", 0.0503, 0.0868, 0.2003], ["C", "2i", 0.0794, 0.4584, 0.7784], ["C", "2i", 0.1095, 0.6124, 0.8409], ["C", "2i", 0.1182, 0.3766, 0.6394], ["C", "2i", 0.1224, 0.9603, 0.8488], ["C", "2i", 0.1848, 0.4511, 0.5599], ["C", "2i", 0.1771, 0.6889, 0.763], ["C", "2i", 0.183, 0.1131, 0.9046], ["C", "2i", 0.2137, 0.6062, 0.6231], ["C", "2i", 0.23, 0.8552, 0.8386], ["C", "2i", 0.2999, 0.018, 0.2583], ["C", "2i", 0.2965, 0.4421, 0.1081], ["C", "2i", 0.3651, 0.8781, 0.248], ["C", "2i", 0.3881, 0.3322, 0.0133], ["C", "2i", 0.4534, 0.4191, 0.1784], ["H", "2i", 0.0791, 0.6727, 0.9499], ["H", "2i", 0.1006, 0.1893, 0.9019], ["H", "2i", 0.1921, 0.3976, 0.1381], ["H", "2i", 0.2123, 0.3884, 0.4502], ["H", "2i", 0.2889, 0.5432, 0.0889], ["H", "2i", 0.3054, 0.824, 0.3107], ["H", "2i", 0.3224, 0.1019, 0.3743], ["H", "2i", 0.3482, 0.7994, 0.1302], ["H", "2i", 0.3502, 0.0681, 0.188], ["H", "2i", 0.4135, 0.1068, 0.9682], ["H", "2i", 0.447, 0.3614, 0.9338], ["H", "2i", 0.4482, 0.358, 0.2503], ["H", "2i", 0.4423, 0.4963, 0.7905], ["H", "2i", 0.4929, 0.9059, 0.2948], ["O", "2i", 0.1209, 0.2121, 0.2314], ["O", "2i", 0.1287, 0.976, 0.2066], ["O", "2i", 0.3757, 0.8955, 0.8884], ["N", "2i", 0.3327, 0.1751, 0.9611], ["Cl", "2i", 0.0855, 0.1842, 0.5709], ["Cl", "2i", 0.3012, 0.6965, 0.5228], ["F", "2i", 0.0098, 0.3856, 0.8522]], "relaxed_in": "r²SCAN+rVV10", "before_relaxation": {"source": "a measured one from the Crystallography Open Database", "space_group": "P-1", "cell": {"a": 8.6, "b": 9.958, "c": 10.142, "alpha": 113.49, "beta": 95.87, "gamma": 96.16}, "sites": [["C", "2i", 0.0448, 0.0903, 0.2032], ["C", "2i", 0.0846, 0.4595, 0.7828], ["C", "2i", 0.1156, 0.612, 0.8467], ["C", "2i", 0.1167, 0.3784, 0.6447], ["C", "2i", 0.1255, 0.9587, 0.8503], ["C", "2i", 0.1788, 0.4531, 0.5674], ["C", "2i", 0.1785, 0.6884, 0.7702], ["C", "2i", 0.1859, 0.1104, 0.9064], ["C", "2i", 0.2093, 0.6066, 0.6313], ["C", "2i", 0.2307, 0.8547, 0.8452], ["C", "2i", 0.2913, 0.0229, 0.2609], ["C", "2i", 0.2981, 0.4393, 0.1123], ["C", "2i", 0.3511, 0.8885, 0.2657], ["C", "2i", 0.3889, 0.3297, 0.0171], ["C", "2i", 0.4532, 0.4164, 0.1748], ["H", "2i", 0.0943, 0.6649, 0.9424], ["H", "2i", 0.1134, 0.1744, 0.9012], ["H", "2i", 0.2004, 0.4004, 0.138], ["H", "2i", 0.2003, 0.3996, 0.4718], ["H", "2i", 0.2948, 0.5329, 0.1001], ["H", "2i", 0.2956, 0.8561, 0.3303], ["H", "2i", 0.3117, 0.1053, 0.3593], ["H", "2i", 0.3317, 0.8084, 0.1674], ["H", "2i", 0.3452, 0.0558, 0.1947], ["H", "2i", 0.4013, 0.116, 0.9741], ["H", "2i", 0.4429, 0.3605, 0.9485], ["H", "2i", 0.4511, 0.3633, 0.2391], ["H", "2i", 0.4545, 0.5042, 0.7988], ["H", "2i", 0.4651, 0.9131, 0.3024], ["O", "2i", 0.1146, 0.2156, 0.2385], ["O", "2i", 0.1215, 0.9801, 0.2079], ["O", "2i", 0.373, 0.8954, 0.8995], ["N", "2i", 0.333, 0.173, 0.9655], ["Cl", "2i", 0.0821, 0.1867, 0.5739], ["Cl", "2i", 0.2923, 0.6976, 0.5336], ["F", "2i", 0.0205, 0.3859, 0.8566]]}}, "values": {"formation_energy_eV_per_atom": -0.252, "energy_above_hull_meV_per_atom": 298, "cohesive_energy_eV_per_atom": 4.84, "band_gap_eV": 3.44, "gap_is_direct": false, "least_direct_gap_eV": 3.48, "density_g_per_cm3": 1.55, "volume_Å3_per_atom": 10.27, "magnetic_order": "none", "covalent_groups_of_non_metals_per_formula_unit": {"C15H14Cl2FNO3": 1}, "dimensions_of_bonding": 0, "is_polar": false, "nearest_neighbours_Å": {"H–N": 1.02, "C–H": 1.08, "C–O": 1.22, "C–F": 1.34, "C–C": 1.38, "C–Cl": 1.73}, "neighbours": {"C1": "2 O at 1.22 and 1.35 Å and 1 C at 1.46 Å", "C2": "1 F at 1.34 Å and 2 C at 1.38 and 1.39 Å", "C3 and C6": "1 H at 1.08 Å and 2 C at 1.38 to 1.39 Å (C–C–C 119 to 120°)", "C4 and C9": "2 C at 1.39 Å (119 to 122° apart) and 1 Cl at 1.73 to 1.74 Å", "C5 and C7": "3 C at 1.39 to 1.50 Å", "C8": "1 H at 1.08 Å, 1 N at 1.31 Å and 1 C at 1.40 Å (N–C–C 126°)", "C10": "1 O at 1.24 Å and 2 C at 1.43 and 1.50 Å", "C11": "2 H at 1.09 Å (108° apart), 1 O at 1.45 Å and 1 C at 1.51 Å (O–C–C 107°)", "C12 and C15": "2 H at 1.08 Å (115 to 116° apart) and 2 C at 1.50 Å (C–C–C 60°)", "C13": "3 H at 1.09 Å and 1 C at 1.51 Å", "C14": "1 H at 1.09 Å, 1 N at 1.43 Å and 2 C at 1.50 Å", "H1, H2, H3, H4, H5, H6, H7, H8, H9, H11, H12, H13 and H14": "1 C at 1.08 to 1.09 Å", "H10": "1 N at 1.02 Å, facing 1 O at 1.89 Å (N–H···O 127°)", "O1 and O3": "1 C at 1.22 to 1.24 Å", "O2": "2 C at 1.35 and 1.45 Å (115° apart)", "N": "1 H at 1.02 Å and 2 C at 1.31 and 1.43 Å (C–N–C 124°)", "Cl1 and Cl2": "1 C at 1.73 to 1.74 Å", "F": "1 C at 1.34 Å"}, "lowest_mixture_of_other_formulas": [{"formula": "C", "share_of_atoms": 0.403}, {"formula": "NH4Cl", "space_group": "P-43m", "share_of_atoms": 0.167, "formation_energy_eV_per_atom": -0.706, "structure_is_from": "the Materials Project"}, {"formula": "(H3O)Cl·2H2O", "space_group": "Cc", "share_of_atoms": 0.153, "formation_energy_eV_per_atom": -1.036, "structure_is_from": "the Materials Project"}, {"formula": "(H3O)F", "space_group": "Pnma", "share_of_atoms": 0.139, "formation_energy_eV_per_atom": -1.363, "structure_is_from": "the Materials Project"}, {"formula": "CH4", "space_group": "I-43m", "share_of_atoms": 0.069, "formation_energy_eV_per_atom": -0.258, "structure_is_from": "the Materials Project"}, {"formula": "(H3O)Cl", "space_group": "R3m", "share_of_atoms": 0.069, "formation_energy_eV_per_atom": -0.969, "structure_is_from": "the Materials Project"}], "energy_above_that_mixture_meV_per_atom": 298}, "measured": ["Measured at 100 K: a = 8.600 Å, b = 9.958 Å, c = 10.142 Å, α = 113.49°, β = 95.87° and γ = 96.16° (Liao et al., Zeitschrift für Kristallographie - New Crystal Structures, 2017; COD 8106599). The relaxed volume is 5.4% smaller. In the measured cell, the relaxed fractional coordinates put every atom but H within 0.23 Å of its measured place, and every H within 0.40 Å. A measured place of H is often rough, above all where it was found with X-rays, which hardly see H and put it too near the atom that it is bonded to."], "notes_on_the_results": {"notes": ["DFT reaches this structure both by itself and after a learned potential has taken the relaxation's first steps. No distortion of lower symmetry was looked for, except any that an order of spins or orbitals brings, so the crystal may be unstable against one.", "Its volume ends 5% smaller than in the measured structure from which it began. The calculation leaves out thermal and zero-point expansion.", "The strongest bonds, judged by their lengths, form separate C₁₅H₁₄O₃NCl₂F groups, and the shortest contact between those is H–O at 2.14 Å. Between atoms other than H it is O–O at 2.82 Å.", "No moments survive from a start with parallel spins.", "The band gap is indirect, from the zone-boundary point k = (0.5, −0.5, 0) to the zone-boundary point k = (0, 0.5, 0). The least direct gap lies at a point near k = (0.33, −0.58, 0.17). Here k is in the reciprocal axes of the conventional cell."]}, "run_times": {"relaxation_and_ground_state": ["The learned potential PET-MAD, first guess at the structure, which DFT may not use (72 atoms): 31 s on 4 vCPUs (Intel Xeon).", "r²SCAN+rVV10 single point, 2 runs (72 atoms, spin-polarised): 13 s (12 k-points) and 16 s (18 k-points) on 16 vCPUs (AMD EPYC).", "r²SCAN+rVV10 relaxation, 5 runs (72 atoms): from 8 s (18 k-points, 2 steps) to 30 s (60 k-points, 2 steps) on 16 vCPUs (AMD EPYC), summing to 1.8 min.", "r²SCAN+rVV10 single point with band energies, 2 runs (72 atoms, 18 k-points): 19 s (bands at 30 k-points) and 23 s (bands at 70 k-points) on 16 vCPUs (AMD EPYC).", "Together these used 50 vCPU-minutes."]}}